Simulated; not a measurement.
{"material": "amorphous As₃₄Ge₂₆Se₄₀", "family": "selector and phase-change alloys", "design": {"base": "Se", "second": "Ge", "second_percent": 26, "third": "As", "third_percent": 34, "fourth": null, "fourth_percent": 0}, "nominal_atomic_percent": {"As": 34.0, "Ge": 26.0, "Se": 40.0}, "method": "One cell of this glass, which learned potentials quenched from the melt and DFT then relaxed. One cell's values scatter about the glass's. The melts were cooled under a load, which was chosen to bring six trial glasses near their measured densities. So fast a quench leaves more disorder than a real glass has, and the composition may really crystallise or unmix. VASP then calculated the cells in r²SCAN+rVV10 at one k-point, without spin. A cell counts as relaxed if no force is over 0.15 eV/Å. A learned potential proposes how the ions follow a strain or a field, and directions in which it slides are pinned. That can leave one cell's modulus a fifth too high. The moduli are Voigt's averages, an upper bound. Neighbours are counted within 0.4 Å of the sum of their covalent radii but not across four-membered rings, and their means are over the atoms. The mean bond length averages each kind of bond's median. The formation energy is from the elements' crystals and molecules, whose runs had their own cutoff and k-meshes, with no correction. The electrons' responses are plain r²SCAN's. The spectrum is of independent electrons on a finer mesh, with the empty bands raised by HSE06's shift. Tauc's line is fitted where α is 100,000 to 400,000 per cm. The index is at 1550 nm, from that spectrum alone. The index leaves out the defects' absorption, below the Tauc gap or under 0.25 eV in r²SCAN. A nearly gapless cell's index can be a fifth from the others'.", "check_against_measurements": {"summary": "Against measurements on chalcogenide films and glasses, this method's mean error, and its root-mean-square error in a change, were: density 3% low and 4% (32 cases, and 1 with no value); Young's modulus 14% low and 20% (32 cases); index 7% high and 11% (18 cases); dielectric constant κ 4% high and 24% (8 cases, and 2 with no value); Tauc gap 22% low and 29% (27 cases). Over amorphous materials of all sorts, they were 1% high and 2% for 50 bond lengths, and 1% high and 13% for 53 coordination numbers. Between like materials the Tauc gap did no better than predicting no change. There were too few cases to judge dielectric constant κ. No formation energy or thermal conductivity was compared.", "properties": {"density": {"bar": "met", "least_change_taken_as_resolved": "10%"}, "Young's modulus": {"bar": "missed, with an error in a change of 20%, against a bar of 13% and 44% for predicting no change", "least_change_taken_as_resolved": "22%"}, "refractive index": {"bar": "missed, with an error in a change of 11%, against a bar of 3.5% and 22% for predicting no change", "least_change_taken_as_resolved": "13%"}, "mean bond length": {"bar": "missed, with an error in a change of 2.7% among films, against a bar of 2% and 22% for predicting no change", "least_change_taken_as_resolved": "4%"}, "mean coordination number": {"bar": "missed, with an error in a change of 13% (15% among films), against a bar of 10% and 69% for predicting no change", "least_change_taken_as_resolved": "17%"}}, "failed": {"Tauc gap, between like materials": "an error in a change of 29%, against a bar of 9% and 24% for predicting no change"}}, "atoms_in_the_cell": {"As": 34, "Ge": 26, "Se": 40}, "density_g_per_cm3": 4.594, "youngs_modulus_gpa": 25.46, "mean_coordination": 2.84, "mean_bond_length_angstrom": 2.439, "formation_energy_ev_per_atom": -0.053, "bulk_modulus_gpa": 19.568, "shear_modulus_gpa": 9.921, "failures": [], "structure_from_the_learned_potential": {"cubic_cell_side_angstrom": 13.936, "positions_angstrom": {"As": [[2.828, 11.953, 3.366], [10.331, 11.551, 10.356], [8.437, 10.931, 5.057], [12.917, 5.182, 13.614], [7.905, 10.129, 8.834], [6.215, 1.312, 12.87], [5.631, 1.268, 8.31], [2.512, 1.725, 2.234], [9.235, 13.279, 4.99], [4.106, 6.06, 12.99], [9.508, 9.778, 6.994], [7.65, 12.587, 8.478], [6.223, 11.77, 5.844], [5.628, 3.141, 11.293], [1.586, 2.58, 0.108], [4.216, 9.764, 8.829], [7.335, 2.594, 9.577], [6.214, 4.767, 13.121], [11.974, 3.166, 2.211], [2.501, 13.739, 5.024], [0.267, 4.096, 1.527], [0.958, 12.345, 6.366], [4.895, 8.064, 11.795], [7.325, 13.029, 0.756], [5.184, 11.108, 3.664], [4.273, 7.696, 5.323], [5.173, 2.959, 0.574], [2.59, 8.566, 11.0], [8.983, 11.272, 1.167], [11.184, 13.498, 6.474], [2.288, 11.02, 11.68], [0.661, 0.514, 3.515], [5.522, 13.104, 9.621], [3.7, 12.111, 8.179]], "Ge": [[10.29, 12.412, 2.939], [13.923, 9.078, 6.791], [9.124, 4.614, 7.886], [9.901, 8.067, 12.842], [2.25, 4.327, 8.672], [7.122, 9.556, 0.802], [11.968, 11.002, 13.392], [10.314, 5.546, 9.883], [4.545, 6.916, 1.286], [4.932, 9.725, 13.607], [4.302, 5.294, 4.66], [6.505, 2.868, 2.72], [6.09, 9.797, 7.297], [3.293, 7.772, 7.624], [0.676, 1.998, 10.933], [11.008, 11.499, 7.921], [3.87, 2.51, 9.528], [1.608, 12.645, 9.566], [5.769, 13.272, 2.663], [8.93, 0.943, 0.976], [12.173, 6.666, 1.491], [11.603, 6.508, 6.913], [1.12, 8.834, 0.434], [12.939, 12.826, 4.914], [0.807, 4.475, 4.742], [12.033, 2.971, 8.471]], "Se": [[11.885, 8.899, 11.986], [1.651, 10.199, 5.509], [3.354, 9.11, 1.466], [0.714, 11.088, 13.65], [11.552, 3.702, 10.654], [1.005, 7.34, 7.982], [8.863, 2.561, 2.704], [7.989, 9.415, 12.487], [6.817, 4.481, 8.176], [13.182, 4.666, 7.144], [4.014, 6.076, 9.158], [6.483, 7.714, 6.216], [9.02, 6.1, 11.754], [11.095, 0.014, 1.225], [10.096, 7.829, 1.262], [13.129, 10.491, 8.503], [6.579, 4.721, 4.227], [1.298, 4.247, 11.017], [12.165, 12.56, 11.48], [13.765, 1.222, 13.017], [9.496, 5.983, 6.022], [4.384, 11.759, 12.582], [10.933, 3.922, 0.124], [3.039, 3.582, 5.634], [6.781, 7.442, 1.96], [5.728, 1.126, 4.187], [8.543, 2.003, 12.823], [13.565, 1.202, 8.88], [3.238, 5.418, 2.528], [2.756, 0.741, 10.834], [12.331, 8.112, 5.346], [13.634, 2.265, 4.84], [12.224, 11.111, 3.427], [11.713, 5.27, 3.382], [8.897, 13.455, 10.351], [13.9, 8.153, 2.343], [1.101, 7.413, 12.541], [11.499, 7.441, 9.097], [3.525, 13.562, 1.492], [9.995, 2.442, 7.373]]}}, "structure_relaxed_by_dft": {"cubic_cell_side_angstrom": 14.002, "positions_angstrom": {"As": [[2.843, 11.959, 3.399], [10.464, 11.515, 10.39], [8.55, 11.041, 5.125], [13.145, 5.228, 13.771], [7.992, 10.109, 8.865], [6.104, 1.482, 13.143], [5.763, 1.304, 8.31], [2.758, 1.589, 2.154], [9.333, 13.416, 5.168], [3.971, 6.253, 12.929], [9.592, 9.804, 7.021], [7.764, 12.596, 8.53], [6.3, 11.885, 5.854], [5.539, 3.208, 11.445], [1.657, 2.511, 0.128], [4.268, 9.891, 8.769], [7.321, 2.599, 9.805], [6.161, 4.998, 13.092], [12.027, 3.129, 2.226], [2.357, 13.818, 4.897], [0.306, 3.956, 1.638], [1.048, 12.234, 6.365], [4.849, 8.251, 11.749], [7.386, 13.054, 0.696], [5.248, 11.175, 3.707], [4.248, 7.725, 5.352], [5.082, 3.239, 0.663], [2.609, 9.089, 11.033], [9.003, 11.315, 1.297], [11.337, 13.552, 6.561], [2.564, 11.449, 11.902], [0.405, 0.403, 3.432], [5.581, 13.167, 9.559], [3.781, 12.219, 8.034]], "Ge": [[10.306, 12.506, 3.065], [13.977, 9.024, 6.816], [9.166, 4.59, 8.023], [9.917, 8.006, 12.948], [2.297, 4.374, 8.648], [7.107, 9.646, 0.843], [11.853, 10.887, 13.496], [10.356, 5.571, 9.989], [4.404, 7.156, 1.16], [5.018, 9.903, 13.569], [4.295, 5.341, 4.591], [6.484, 2.929, 2.726], [6.182, 9.845, 7.268], [3.307, 7.836, 7.665], [0.708, 2.002, 10.933], [11.14, 11.51, 7.952], [3.935, 2.534, 9.486], [1.865, 12.619, 9.684], [5.764, 13.288, 2.549], [8.949, 0.926, 0.974], [12.286, 6.682, 1.545], [11.648, 6.434, 7.02], [0.969, 9.114, 0.497], [13.066, 12.824, 4.951], [0.753, 4.443, 4.484], [12.047, 2.95, 8.623]], "Se": [[12.013, 8.649, 12.198], [1.554, 10.069, 5.374], [3.318, 9.39, 1.368], [0.25, 11.301, 0.237], [11.568, 3.707, 10.806], [1.04, 7.351, 8.101], [8.841, 2.528, 2.721], [8.148, 9.581, 12.656], [6.864, 4.576, 8.49], [13.171, 4.558, 7.196], [4.057, 6.122, 9.172], [6.506, 7.746, 6.167], [8.904, 6.175, 11.735], [11.114, 13.989, 1.243], [10.09, 7.637, 1.304], [13.268, 10.505, 8.523], [6.583, 4.744, 4.271], [1.311, 4.275, 10.966], [12.363, 12.358, 11.512], [13.938, 1.165, 13.046], [9.524, 5.925, 6.124], [4.927, 11.893, 12.368], [11.198, 3.87, 0.028], [2.984, 3.544, 5.339], [6.685, 7.481, 1.847], [5.71, 1.084, 4.073], [8.457, 2.121, 12.967], [13.563, 1.139, 8.971], [3.262, 5.559, 2.44], [2.826, 0.803, 10.815], [12.365, 8.018, 5.42], [13.597, 2.237, 4.782], [12.143, 11.086, 3.572], [11.774, 5.25, 3.411], [8.977, 13.408, 10.46], [0.08, 8.03, 2.412], [1.132, 7.806, 12.58], [11.577, 7.44, 9.184], [3.514, 13.441, 1.378], [9.975, 2.382, 7.577]]}}, "run_times": ["melt and quench on a learned NEP in LAMMPS, and an anneal on PET-MAD-S 1.6, 6 runs (100 atoms): 877 to 1,226 s each on 4 vCPUs (AMD EPYC, Intel Xeon).", "r²SCAN+rVV10 relaxation in VASP, 6 runs (100 atoms): 524 to 2,049 s each on 16 vCPUs (AMD EPYC, Intel Xeon).", "r²SCAN response to a field in VASP, 3 runs (100 atoms): 1,095 to 2,165 s each on 16 vCPUs (AMD EPYC, Intel Xeon).", "r²SCAN+rVV10 force constants in VASP, 3 runs (100 atoms): 370 to 530 s each on 16 vCPUs (AMD EPYC, Intel Xeon).", "r²SCAN+rVV10 elastic constants in VASP, 6 runs (100 atoms): 764 to 1,286 s each on 16 vCPUs (AMD EPYC).", "HSE06 levels in VASP, 4 runs (100 atoms): 162 to 527 s each on 16 vCPUs (AMD EPYC).", "r²SCAN optical spectrum in VASP, 4 runs (100 atoms): 494 to 1,109 s each on 16 vCPUs (AMD EPYC, Intel Xeon).", "r²SCAN response to a field in VASP, with no result: 10,041 s on 16 vCPUs (AMD EPYC)."]}